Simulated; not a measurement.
{"formula": "Tl6SI4", "space_group": "P4/mnc", "property": "the gap and the moments in a hybrid functional", "method": {"name": "a hybrid functional, starting from the crystal as relaxed in r²SCAN+rVV10", "program": "dft", "settings": {"hybrid": "r2SCAN0"}, "run_in": "r²SCAN0", "as_run": ["The DFT code calculated the crystal as relaxed in r²SCAN+rVV10, with no atom moved, in r²SCAN0, which has 25% exact exchange at every range, with the rest of exchange and correlation from r²SCAN."], "in_general": "Bands and any moments are made self-consistent in the hybrid from the ground state's magnetic order, with atoms held and without spin–orbit coupling. The less a crystal screens, the more exact exchange it needs. In our tests against 125 nonmagnetic solids' measured gaps, HSE06 was mostly nearer where PBE0 gave under 5 eV, which averaged 0.5 too wide. PBE0 was nearer above. Beyond 6.5 eV both fell short. The DFT code gives the levels and the moments, and our own scripts find the band edges among them.", "caveats": ["Spin–orbit coupling, which is left out, may narrow this gap. In our tests on 202 insulators with thallium, pooled over methods from PBE and r²SCAN to hybrids and G₀W₀, it took 0.15 eV off the gap in the median, and up to 1.0."]}, "notes": ["The DFT code calculated the crystal as relaxed in r²SCAN+rVV10, with no atom moved, in r²SCAN0, which has 25% exact exchange at every range, with the rest of exchange and correlation from r²SCAN."], "structure": {"cell": {"a": 9.123, "c": 9.635}, "sites": [["Tl", "4e", 0, 0, 0.2999], ["Tl", "8h", 0.1086, 0.3106, 0], ["S", "2a", 0, 0, 0], ["I", "8g", 0.1623, 0.6623, 0.25]], "relaxed_in": "r²SCAN+rVV10", "starting_structure": "a measured one from the Crystallography Open Database"}, "values": {"band_gap_by_r²SCAN0_in_eV": 2.86}, "notes_on_the_results": {"notes": ["Band gap (r²SCAN0): 2.86 eV, direct, at Γ. Spin–orbit coupling, which is left out, may narrow this gap. In our tests on 202 insulators with thallium, pooled over methods from PBE and r²SCAN to hybrids and G₀W₀, it took 0.15 eV off the gap in the median, and up to 1.0. r²SCAN+rVV10's own gap is 1.75 eV, and direct."]}, "run_times": {"this_calculation": ["r²SCAN0 single point with band energies (22 atoms, 3×3×3 k-mesh, bands at 2 k-points): 81 s on 32 vCPUs (Intel Xeon)."]}}